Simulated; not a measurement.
{"formula": "KAgZnCl4", "space_group": "P2_1/m", "property": "refractive index and optical absorption", "method": {"name": "r²SCAN+rVV10 by independent particles, moved to HSE06's gap, without excitons, local fields, phonons or spin–orbit coupling", "program": "dft", "known_error": "In our tests on 54 crystals with direct gaps over 1.2 eV, it missed the refractive index measured below the gap by 3% on average, while Abbe numbers were about a quarter too high, and absorption near the edge was often only half the measured."}, "notes": ["The onsets rest on HSE06's gap, which is too narrow in such halides, and leave out excitons, which lower a real edge and so take back part of that error. In our tests on five, that gap lay from 1.5 eV under the measured edge of absorption to 0.3 above it.", "The remaining notes are on the crystal's structure and ground state.", "r²SCAN+rVV10 puts Cu's and Ag's filled d levels too high, so such a compound's gap is typically 1 to 2 eV too narrow, and can close."], "structure": {"cell": {"a": 6.381, "b": 6.854, "c": 8.248, "beta": 106.2}, "sites": [["K", "2e", 0.2402, 0.25, 0.0574], ["Ag", "2e", 0.2131, 0.25, 0.5516], ["Zn", "2e", 0.7746, 0.25, 0.6745], ["Cl", "2e", 0.5375, 0.25, 0.418], ["Cl", "2e", 0.6034, 0.25, 0.8784], ["Cl", "4f", 0.0182, -0.002, 0.7234]], "relaxed_in": "r²SCAN+rVV10", "starting_structure": "a calculated one from the Alexandria database"}, "values": {"refractive_index_at_long_wavelengths": 1.75, "electronic_permittivity": 3.05, "refractive_index_at_589_nm": 1.77, "refractive_index_at_589_nm_by_polarisation": {"along b": 1.75, "at 47° from c": 1.77, "at 31° from a": 1.79}, "birefringence_at_long_wavelengths": 0.037, "birefringence_at_589_nm": 0.038, "abbe_number": 43, "onset_of_direct_absorption_at_1_per_μm_eV": 5.14, "onset_above_band_gap_eV": 0.44, "onset_of_direct_absorption_at_10_per_μm_eV": 6.16, "direct_absorption_at_589_nm_per_μm": 0, "efficiency_of_an_ideal_solar_cell_0.5_μm_thick_by_direct_absorption_percent": 0.0}, "ground_state": {"method": "r²SCAN+rVV10", "program": "dft", "energy_above_hull_meV_per_atom": 21, "magnetic_order": "none"}, "notes_on_the_results": {"notes": ["Every transition is moved up by 1.02 eV, which makes the least direct gap 4.73 eV, as in HSE06. The band gap in HSE06 is 4.70 eV, and without phonons nothing is absorbed between the two.", "The transition across r²SCAN+rVV10's least direct gap, at Γ, is forbidden or nearly so: its Kane energy 2|p|²/m is under 0.01 eV. The first transition at that point whose mean Kane energy is 1 eV or more lies 0.31 eV higher.", "Direct absorption that is under 1 per μm, but can still matter in a thick piece, begins at the least direct gap of 4.73 eV.", "Some polarisation reaches 1 per μm at 5.07 eV, and at 5.69 eV all of them do, a spread of 0.62 eV. The first polarisation lies along b and the last perpendicular to the ab plane, 90° apart.", "Up to 12 eV, the mean ε₂, smoothed by 0.1 eV, has a peak of 4.8 at 9.5 eV."]}, "run_times": {"this_property": ["HSE06 single point with band energies (14 atoms, 20 k-points, bands at 7 k-points): 29 s on 16 vCPUs (Intel Xeon).", "r²SCAN+rVV10 single point with independent-particle optics (14 atoms, 48 k-points, 24-point k-mesh for the optics, 132 bands, k·p interpolation between the k-points): 1.7 min on 4 vCPUs (Intel Xeon).", "r²SCAN+rVV10 single point with independent-particle optics (14 atoms, 48 k-points, 1 k-point for the optics, 32 empty bands): 49 s on 4 vCPUs (Intel Xeon).", "Together these used 18 vCPU-minutes."]}}